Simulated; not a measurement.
{"formula": "Fr2YAgF6", "space_group": "Fm-3m", "property": "band gap", "method": {"name": "HSE06, without phonons or spin–orbit coupling, but for the values that name the coupling", "program": "dft"}, "notes": ["The change that spin–orbit coupling makes to the gap is from HSE06 made self-consistent with it.", "The remaining notes are on the crystal's structure and ground state.", "Nearly all the compounds of Fr from which the hull is built are copies of like elements' compounds, so a missing competing phase is likelier than usual."], "structure": {"cell": {"a": 9.294}, "sites": [["Fr", "8c", 0.25, 0.25, 0.25], ["Ag", "4a", 0, 0, 0], ["Y", "4b", 0.5, 0.5, 0.5], ["F", "24e", 0.2662, 0, 0]], "relaxed_in": "r²SCAN", "starting_structure": "a guess, made by putting other elements into another crystal's structure, with its cell estimated from like compounds, by learned potentials and a fit to DFT's volumes"}, "values": {"band_gap_eV": 5.16, "gap_type": "indirect", "valence_top_at": "L", "conduction_bottom_at": "Γ", "least_direct_gap_eV": 5.42, "least_direct_gap_at": "Γ", "band_gap_with_spin_orbit_eV": 5.09, "least_direct_gap_with_spin_orbit_eV": 5.33}, "ground_state": {"method": "r²SCAN", "program": "dft", "energy_above_hull_meV_per_atom": 0, "band_gap_eV": 3.76, "band_gap_with_spin_orbit_eV": 3.7, "magnetic_order": "none"}, "notes_on_the_results": {"on_the_method": {"known_error": "In our tests on ten ionic halides to which it gave 4 to 6 eV, HSE06 was 1.1 to 2.6 eV narrower than the measured band gap."}}, "run_times": {"this_property": ["HSE06 single point with band energies, 2 runs (10 atoms): 8 s (16 k-points, bands at 1 k-point) and 11 s (3×3×3 k-mesh, bands at 3 k-points) on 16 vCPUs (Intel Xeon).", "HSE06+SOC single point with band energies (10 atoms, 16 k-points, bands at 1 k-point): 96 s on 32 vCPUs (Intel Xeon).", "Together these used 56 vCPU-minutes."]}}